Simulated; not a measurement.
{"formula": "Li3MnO4", "space_group": "Pmn2_1", "property": "orbital make-up of the electronic states", "method": {"name": "r²SCAN+U (U = 1.7 eV on Mn), with Löwdin's projections of the states", "program": "our DFT code", "known_error": "In our tests on eleven compounds of Cr to Ni, VASP's U, which acts on other orbitals than our DFT code's, gave the d states 1 to 9 points more of the valence edge, in one made the lowest empty state another band's, and moved the d states' centre up by up to 0.4 eV and the anion's p down by up to 0.6 in the five where those were compared, while another choice of orbitals often changes a share by 10 to 60% of itself."}, "notes": ["Our DFT code projects the states on free atoms' orbitals, made orthogonal by Löwdin's method, and our own script averages over energy, so counts and shares are approximate.", "A shell's centre is the mean energy of the middle 80% of its filled states, over all its element's atoms, and its marks are the means around their 10% and 90% points. Its count includes its share of the bonds, so a formally empty shell has one too.", "What a shell has below the lowest energy that is counted, as in the 2s bands of N, O and F, is left out, so its count can be short.", "Energies are from the valence-band top, and states are counted down to −12 eV. A shell may have gaps between its marks, so its centre is a mean and needn't be a level. Weight in a distant band can pull a mark far out, and the centre too.", "The U lowers the filled states of the shell that it acts on and raises the empty ones, so these figures depend on its size.", "The shares of the highest filled and the lowest empty state are means over any states that are degenerate with them. Those within 0.3 eV can differ, since a flatter band nearby can outweigh that state.", "The rest of the states lies in shells that aren't named, such as most elements' outer s, or in no orbital, as between the atoms. Most metals' empty p shells aren't projected on, so their neighbours' counts and shares take in part of that weight.", "The remaining notes are on the crystal's structure and ground state.", "In our tests on oxides, the gap in r²SCAN with a U missed measured ones by 0.5 eV on average, and was about as often too wide as too narrow.", "r²SCAN+U can choose the wrong magnetic order, or give one to a crystal that really has none."], "caution": "The crystal's structure or ground state is in some doubt; see the notes after the results.", "values": {"filled_shells": {"Mn 3d": {"electrons_per_atom": 4.8, "centre_eV": -4.37, "lower_mark_eV": -5.7, "upper_mark_eV": -0.9}, "O 2p": {"electrons_per_atom": 5.0, "centre_eV": -2.92, "lower_mark_eV": -4.8, "upper_mark_eV": -1.2}}, "shares_within_0.3_eV_of_the_valence_band_top_percent": {"O 2p": 65, "Mn 3d": 32, "the rest": 3}, "shares_within_0.3_eV_of_the_conduction_band_bottom_percent": {"Mn 3d": 51, "O 2p": 42, "the rest": 7}, "shares_of_the_highest_filled_state_percent": {"O 2p": 68, "Mn 3d": 30, "the rest": 2}, "shares_of_the_lowest_empty_state_percent": {"Mn 3d": 51, "O 2p": 42, "the rest": 7}, "other_spins_edge_below_the_valence_band_top_eV": 1.24, "other_spins_edge_above_the_conduction_band_bottom_eV": 0.9, "top_and_bottom_have_opposite_spins": false}, "structure": {"cell": {"a": 6.254, "b": 5.373, "c": 4.915}, "sites": [["Li", "2a", 0, 0.162, 0], ["Li", "4b", 0.2476, 0.3296, 0.4992], ["Mn", "2a", 0, 0.8282, 0.4915], ["O", "2a", 0, 0.1277, 0.5982], ["O", "2a", 0, 0.8239, 0.1471], ["O", "4b", 0.223, 0.6795, 0.6006]], "relaxed_in": "r²SCAN+U (U = 1.7 eV on Mn)", "starting_structure": "a calculated one from the Materials Cloud three-dimensional crystals database, as copied in the data set Massive Atomic Diversity"}, "ground_state": {"method": "r²SCAN+U", "program": "our DFT code", "energy_above_hull_meV_per_atom": 60, "magnetic_order": "ferromagnetic", "kind_of_order_is_decided_in_this_method": false}, "notes_on_the_results": {"notes": ["The remaining notes are on the crystal's structure and ground state.", "The magnetic order is undecided, since the lowest states are too close to rank with confidence.", "The gap depends on the order: in r²SCAN+U and on the same k-points, another state, with opposed spins and no net moment, has a gap that is 0.32 eV wider.", "The electrons with a U may settle in several states, and this is the lowest that a search found in this cell."]}, "run_times": {"this_property": ["Our DFT code, r²SCAN+U single point with density of states (16 atoms, 100 k-points, 1,089-point k-mesh for the density of states, spin-polarised): 41 s on 16 vCPUs (AMD EPYC)."]}}